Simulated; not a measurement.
{"series": "In adatoms on faces of Nb", "what_changes": "the face", "about": "These values are gathered from the members' own records, and the series may have further members that aren't given here. A pair of members is compared in the methods that have both. The methods disagree on it if two put it in opposite orders, each by more than any stated margin, and it's otherwise too close to tell if one is within that margin. Signs are counted likewise. A percentage is null where the mean size is within the margin. Agreement between methods doesn't show that they're right.", "quantities": [{"quantity": "barrier for hopping, in the easiest direction, in eV", "methods_and_checks": ["Plane-wave PAW in the DFT code. Sites and paths were searched on a learned potential that was corrected to each member's first method, and were converged in every semilocal one, while any hybrid's values are single points. A barrier for hopping is the highest saddle on the lowest route that was found from the adatom's lowest site to a copy of it, less that site's energy. On flat faces, mostly of metals, r²SCAN+rVV10's barriers have a median error of 26% against 87 measurements, which misses our mark of 20%."], "members": [{"member": "Nb(100)", "r²SCAN+rVV10": 0.827, "PBEsol": 0.799, "RPBE": 0.664}, {"member": "Nb(110)", "r²SCAN+rVV10": 0.127, "PBEsol": 0.142, "RPBE": 0.078}], "agreement": {"margin": 0.02, "all methods": {"on_each_member's_sign": {"agree": 2, "disagree": 0}, "on_each_pair's_order": {"agree": 1, "disagree": 0}}, "PBEsol against r²SCAN+rVV10": {"on_each_member's_sign": {"agree": 2, "disagree": 0}, "on_each_pair's_order": {"agree": 1, "disagree": 0}, "mean_difference": -0.0065, "mean_absolute_difference_as_percent_of_the_mean_size": 4.5, "mean_absolute_difference_in_changes_between_members_as_percent_of_their_mean_size": 6.1}, "RPBE against r²SCAN+rVV10": {"on_each_member's_sign": {"agree": 2, "disagree": 0}, "on_each_pair's_order": {"agree": 1, "disagree": 0}, "mean_difference": -0.106, "mean_absolute_difference_as_percent_of_the_mean_size": 22.2, "mean_absolute_difference_in_changes_between_members_as_percent_of_their_mean_size": 16.3}}}, {"quantity": "adsorption energy, in eV", "methods_and_checks": ["Plane-wave PAW in the DFT code. Sites and paths were searched on a learned potential that was corrected to each member's first method, and were converged in every semilocal one, while any hybrid's values are single points. An adsorption energy is from the clean slab and the free atom, and is negative where the atom binds. Against 26 measured adsorption energies of metal atoms, nearly all on metals, r²SCAN+rVV10's median error is 26% (0.53 eV; always guessing the measured median gives 15%), and it binds too strongly in 21. That misses our mark of 10%."], "members": [{"member": "Nb(100)", "r²SCAN+rVV10": -3.58, "PBEsol": -3.585, "RPBE": -2.685}, {"member": "Nb(110)", "r²SCAN+rVV10": -3.014, "PBEsol": -3.014, "RPBE": -2.313}], "agreement": {"margin": 0.02, "all methods": {"on_each_member's_sign": {"agree": 2, "disagree": 0}, "on_each_pair's_order": {"agree": 1, "disagree": 0}}, "PBEsol against r²SCAN+rVV10": {"on_each_member's_sign": {"agree": 2, "disagree": 0}, "on_each_pair's_order": {"agree": 1, "disagree": 0}, "mean_difference": -0.0025, "mean_absolute_difference_as_percent_of_the_mean_size": 0.1, "mean_absolute_difference_in_changes_between_members_as_percent_of_their_mean_size": 0.9}, "RPBE against r²SCAN+rVV10": {"on_each_member's_sign": {"agree": 2, "disagree": 0}, "on_each_pair's_order": {"agree": 1, "disagree": 0}, "mean_difference": 0.798, "mean_absolute_difference_as_percent_of_the_mean_size": 24.2, "mean_absolute_difference_in_changes_between_members_as_percent_of_their_mean_size": 34.3}}}]}